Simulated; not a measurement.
{"formula": "SrPdAu4In", "space_group": "I-4m2", "property": "electric field gradients and quadrupole couplings", "method": {"name": "r²SCAN", "program": "our DFT code", "known_error": "These runs use's own PAW data, which differ from the ground state's."}, "notes": ["The gradients are for atoms at rest. Vzz is the tensor's principal value of largest size. A coupling is the size of eQVzz/h, for the isotope's tabulated quadrupole moment Q (Stone, IAEA, INDC(NDS)-0833, 2021).", "Spin–orbit coupling is left out, which can move the gradients at and beside Au and In. In our tests it moved some heavy elements' by next to nothing, and Bi's in Bi₂Se₃ by over half."], "caution": "Some of these results are doubtful; see the notes after them.", "structure": {"cell": {"a": 7.255, "c": 5.381}, "sites": [["Sr", "2a", 0, 0, 0], ["Pd", "2c", 0, 0.5, 0.25], ["Au", "8g", 0.305, 0.305, 0], ["In", "2d", 0, 0.5, 0.75]], "relaxed_in": "r²SCAN", "starting_structure": "a calculated one, made by putting other elements into a structure from the Materials Project or the Crystallography Open Database and relaxing it with the learned potential PET-OMat"}, "values": {"sites": {"Sr": {"Vzz_1e21_V_per_m2": null}, "Pd": {"Vzz_1e21_V_per_m2": 1.55, "asymmetry": 0.0, "isotope": "105Pd", "quadrupole_coupling_size_MHz": 24.8, "highest_NQR_line_MHz": 7.43}, "Au": {"Vzz_1e21_V_per_m2": -18.3, "asymmetry": 0.7, "Vzz_axis": "at 48° to its shortest bond (to Au)", "isotope": "197Au", "quadrupole_coupling_size_MHz": 242, "highest_NQR_line_MHz": 130}, "In": {"Vzz_1e21_V_per_m2": -12.0, "asymmetry": 0.0, "isotope": "115In", "quadrupole_coupling_size_MHz": 223, "highest_NQR_line_MHz": 37.2}}}, "ground_state": {"method": "r²SCAN", "program": "our DFT code", "energy_above_hull_meV_per_atom": 0, "magnetic_order": "none"}, "notes_on_the_results": {"notes": ["In 10²¹ V/m², Vzz comes out as −0.14 (asymmetry 0.00) at Sr. That isn't given as a value, since it changes much with the k-points.", "By Löwdin's projections in our DFT code, Au's d orbitals hold 9.72 electrons, and dxy + dx²−y² − (dxz + dyz)/2 − dz² is +0.01, with z along the axis of Vzz. These counts move charge from anions to cations, so they compare only between sites with like neighbours, and to about 0.03 electron. A positive imbalance makes Vzz more positive, but uneven p orbitals, which aren't counted, often outweigh it.", "The gradient at Pd is what is left of large parts that cancel. In our repeats of gradients over 0.3 × 10²¹ V/m² that passed our other checks, our DFT code's and VASP's sizes differed by over a quarter at 3 of 36 sites of Pd.", "The gradient at Au is less sure than the known error says. Those of linear gold(I) were 11 to 38% too small, and those of square-planar gold(III) up to 1.9 mm/s off, most of all where the measured one is near zero.", "At Pd and In, a coarser mesh of k-points may change the gradient by up to a quarter, or by 0.04 × 10²¹ V/m² where it is small."]}, "run_times": {"this_property": ["Our DFT code, r²SCAN single point with electric field gradients (7 atoms, 2,916 k-points): 71 s on 4 vCPUs (Intel Xeon).", "Our DFT code, r²SCAN single point with electric field gradients on a coarser k-mesh as a check (7 atoms, 1,372 k-points): 48 s on 4 vCPUs (Intel Xeon).", "Our DFT code, r²SCAN single point (7 atoms, 9×9×9 k-mesh): 33 s on 4 vCPUs (AMD EPYC).", "Together these used 10 vCPU-minutes."]}}